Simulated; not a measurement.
{"formula": "Yb3AgO6", "space_group": "P-1", "property": "refractive index and optical absorption", "method": {"name": "r²SCAN by independent particles, moved to HSE06's gap, without excitons, local fields, phonons or spin–orbit coupling", "program": "dft", "known_error": "We have no test on compounds of ytterbium, and in our tests on 54 other crystals with direct gaps over 1.2 eV, it missed the refractive index measured below the gap by 3% on average."}, "notes": ["Spin–orbit coupling, which is left out, splits a partly filled f shell, and may change the gap and this spectrum markedly.", "The onsets share the error of HSE06's gap. We have no test on such magnets, and in our tests on 44 magnetic insulators of 3d metals HSE06 missed the measured gap by 0.7 eV on average.", "The remaining notes are on the crystal's structure and ground state.", "r²SCAN binds trivalent Yb too weakly, by about 0.6 eV for each Yb atom beyond its usual error, and divalent YbCl₂ by 0.4, in our tests against measurement. It also puts Yb's filled 4f levels too high, which narrows the gap of a compound of divalent Yb or closes it.", "The ground state's two gaps alone don't show whether spin–orbit coupling has inverted the bands.", "Beside the open 4f shell of trivalent Ce, Eu or Yb, the gap in r²SCAN usually opens at the 4f levels, and was 4 to 8 times too narrow in our tests on five oxides.", "With spin–orbit coupling a gap in r²SCAN is usually too narrow, unless the bands are inverted, so it needn't be nearer the real one than the gap without.", "r²SCAN can choose the wrong magnetic order, or give one to a crystal that really has none."], "caution": "Some of these results are doubtful; see the notes after them.", "structure": {"cell": {"a": 3.494, "b": 5.466, "c": 6.932, "alpha": 89.9, "beta": 77.01, "gamma": 88.86}, "sites": [["Ag", "1a", 0, 0, 0], ["Yb", "1b", 0, 0, 0.5], ["Yb", "2i", 0.3836, 0.5316, 0.765], ["O", "2i", 0.13, 0.2012, 0.2158], ["O", "2i", 0.1721, 0.6819, 0.1047], ["O", "2i", 0.4774, 0.256, 0.5307]], "relaxed_in": "r²SCAN", "starting_structure": "a guess, made by putting other elements into another crystal's structure, and relaxing or resizing it with learned potentials"}, "values": {"refractive_index_at_long_wavelengths": 2.35, "electronic_permittivity": 5.5, "refractive_index_at_589_nm": 2.67, "refractive_index_at_589_nm_by_polarisation": {"at 32° from a": 2.19, "at 37° from c": 2.73, "at 34° from b": 3.01}, "birefringence_at_long_wavelengths": 0.494, "birefringence_at_589_nm": 0.823, "abbe_number": null, "onset_of_direct_absorption_at_1_per_μm_eV": 2.18, "onset_above_band_gap_eV": 0.0, "onset_of_direct_absorption_at_10_per_μm_eV": 2.7, "direct_absorption_at_589_nm_per_μm": 0, "efficiency_of_an_ideal_solar_cell_0.5_μm_thick_by_direct_absorption_percent": 18.7}, "ground_state": {"method": "r²SCAN", "program": "dft", "energy_above_hull_meV_per_atom": 0, "magnetic_order": "antiferromagnetic", "kind_of_order_is_decided_in_this_method": false}, "notes_on_the_results": {"notes": ["The shift to HSE06's gap, of 1.66 eV, is probably set by d or f levels. It would then be false for the other transitions, and this spectrum far from the real one.", "Every transition is moved up by 1.66 eV, which makes the least direct gap 2.18 eV, as in HSE06. That is also its band gap.", "The transition across r²SCAN's least direct gap is weak: its Kane energy 2|p|²/m is 0.02 eV, as a mean over polarisations. No transition at that point up to 3.0 eV higher has a mean Kane energy of 1 eV.", "Some polarisation reaches 1 per μm at 2.18 eV, and at 2.28 eV all of them do, a spread of 0.10 eV. The first polarisation lies at 43° from c and the last nearly perpendicular to the bc plane, 86° apart.", "Up to 9 eV, the mean ε₂, smoothed by 0.1 eV, has peaks of 4.4 at 3.4 eV, 4.7 at 3.9 eV and 2.4 at 6.7 eV.", "The mean index rises by 0.1233 from 656 to 486 nm, for an Abbe number of 13.6, which doesn't count, since the crystal absorbs at or near those wavelengths.", "Sunlight (AM1.5G) offers 10.9 mA/cm² above the band gap of 2.18 eV, of which a film 500 nm thick on a mirror, with no reflection at its front, absorbs 10.8. With only the radiative loss of a perfect absorber with that gap, a film's efficiency would be 18.7%. That is as uncertain as the absorption near the edge.", "The shift exceeds the gap that it corrects, so the strength of the absorption near the edge is uncertain. Where that absorption is strong, the index is uncertain too, even at long wavelengths. In a magnet one shift for all transitions is crude, and those within an ion's own shell, which colour many such crystals, are missing. r²SCAN misplaces the f levels of Yb, so the transitions from or to them are unreliable.", "The remaining notes are on the crystal's structure and ground state.", "The magnetic order is undecided, since the lowest states are too close to rank with confidence.", "The gap depends on the order: in r²SCAN and on the same k-points, another state, with a net moment of 1.0 μB per formula unit, has a gap that is 0.06 eV narrower."]}, "run_times": {"this_property": ["HSE06 single point with band energies (20 atoms, 30 k-points, bands at 7 k-points, spin-polarised): 9.8 min on 16 vCPUs (AMD EPYC).", "r²SCAN single point with independent-particle optics, 2 runs (20 atoms, 176 k-points, spin-polarised): 3.4 min (1 k-point for the optics, 56 empty bands) and 28 min (88 empty bands, k·p interpolation between the k-points) on 16 vCPUs.", "Together these used 11 vCPU-hours."]}}